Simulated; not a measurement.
{"subject": "Diffusion of Ge along the Σ3 (111)[1-10] symmetric tilt boundary of Mo (bcc)", "series": ["Solutes and the host's own atoms diffusing along the Σ3 (111)[1-10] symmetric tilt boundary of Mo (bcc), in which the moving element changes", "Diffusion of Ge along grain boundaries of Mo (bcc), in which the boundary changes", "Diffusion of Ge along the Σ3 (111)[1-10] symmetric tilt boundary of metals, in which the host changes"], "method": "Plane-wave PAW r²SCAN, at a cutoff of 450 eV, with no spin–orbit coupling, zero-point energy, tunnelling or entropy. The periodic cell has 120 sites and one defect, 8.9 Å from its images. Its size is fixed, as are the atoms at its second boundary, 13.9 Å away. The perfect crystal's cell has 128 sites, and meshes that are about as dense. A learned potential proposed the defect's forms and the hops between them, some of several atoms at once, within about 4.5 Å of the boundary. An optimiser of ours then relaxed on r²SCAN's forces the forms that might be lowest, and the forms and saddles of the lowest routes, aiming at 0.03 eV/Å, on 6 k-points and with a Gaussian smearing of 0.25 eV. Those runs had no spin. It passed by those of the host's hops that the potential, corrected by the case's DFT results, put about 0.3 eV or more under their route's top. Hops in which atoms pass from site to site in a ring round the cell were left out. Each relaxed hop was traced from end to end, in steps that move no atom by more than about 1 Å, so a short one may have no points but its ends and its top. No frequencies were calculated. Each energy is a single point on 30 k-points, with a search for lower electronic states, extrapolated from a smearing of 0.15 eV. There the program solves a few k-points and interpolates to the rest, and the search's trials take a coarser mesh. The other methods are such single points on r²SCAN's deciding structures, on 30 k-points, scaled to their own volume of Mo: PBEsol (300 eV, lengths × 0.9932) and RPBE (300 eV, lengths × 1.008). Lengths, charges and moments are r²SCAN's. A route is a chain of hops that carries Ge on without end, at least partly along the named direction, and its migration barrier is its highest point over that defect's lowest form. A guest and its vacancy or extra atom travel together, within about half the cell's width, so routes on which they part are left out. Each activation energy counts from the lowest state in its own cell, so where the boundary binds the mover it can have a higher one than the crystal and still carry more. An activation energy adds the cost of forming that defect from the lowest state of Ge in the same cell, with the host's atoms taken from or given to the perfect crystal.", "known_errors": "In random cases without a gap, a second search, twice as hard and on another potential, changed the easiest direction's value by 0.03 eV on average (2% of the mean value), and by over 0.1 eV in 4 of 32, and the other direction's by 0.02 eV on average (1% of the mean value), and by over 0.1 eV in 3 of 32. In tests, mostly of metals' grain boundaries, a new search in a cell of about twice the area changed the easiest direction's value by 0.15 eV on average (8% of the mean value), and by over 0.1 eV in 7 of 12, and the other direction's by 0.13 eV on average (6% of the mean value), and by over 0.1 eV in 3 of 11. One ordered boundary or interface at 0 K isn't a real one, which is more disordered and has many routes.", "lab_check": "This sort missed its lab check, of activation energies in metals. Differences between guests in one metal were off by 0.41 eV, or 148% of their measured size. Differences between metals' self-diffusion were off by 0.50 eV, or 54% of their measured size. Most guests' measurements are of the triple product, which includes segregation, and were compared with the route's top over the guest in the perfect crystal. The median of three of our higher-energy boundaries stood for a polycrystal. Each was taken in its easiest direction, though a real polycrystal needs the harder ones too.", "clean_boundary": {"method": "r²SCAN", "crystal": "bcc", "sigma": 3, "disorientation_deg": 60.0, "energy_J_m2": 2.026, "excess_volume_A": 0.26, "work_of_separation_J_m2": 4.41, "roomiest_hole_radius_A": 2.1, "roomiest_hole_radius_in_the_bulk_A": 1.76, "repeat_in_coincidence_cells": 1, "found_by": "A search of 2,861 trials on interatomic potentials, ranked by the learned PET-MAD, varied the grains' slide, the boundary's number of atoms and its repeat, at the crystal's composition. r²SCAN relaxed the lowest candidates, and this is the lowest of those that ended soundly, or the simplest that ties with it. Another form lies within 3% of its energy."}, "in_the_perfect_crystal": [{"defect": "Ge on a site", "searched": {"PET-MAD": {"starts": 5, "forms": 1}, "r²SCAN": {"forms": 1}}, "forms": [{"form": "A", "Ge": {"neighbours_A": {"Mo": [2.75, 2.75, 2.75, 2.76, 2.76, 2.76, 2.76, 2.76, 3.12, 3.12, 3.12, 3.12, 3.12, 3.12]}, "next_atom_beyond_those_A": 4.46, "Voronoi_volume_A3": 15.9, "from_the_nearest_Mo_site_A": 0.0, "Bader_charge_e": -0.57}, "over_the_lowest_form_eV": {"r²SCAN": 0.0}}], "lowest_form_over_the_lowest_state_of_Ge_here_eV": {"r²SCAN": 0.0, "PBEsol": 0.0, "RPBE": 0.0}}, {"defect": "Ge in place of Mo, with one Mo vacancy", "searched": {"PET-MAD": {"starts": 25, "forms": 7, "paths": 15}, "r²SCAN": {"forms": 2, "paths": 2}}, "forms": [{"form": "A", "Ge": {"neighbours_A": {"Mo": [2.7, 2.7, 2.7, 2.81, 2.81, 2.81, 2.93, 2.99, 2.99, 2.99, 3.24, 3.25, 3.25]}, "next_atom_beyond_those_A": 4.28, "Voronoi_volume_A3": 17.7, "from_the_nearest_Mo_site_A": 0.2, "Bader_charge_e": -0.55}, "emptiest_Mo_site_before_it_was_emptied": {"neighbours_A": {"Mo": [2.73, 2.73, 2.73, 2.73, 2.73, 2.73, 2.73, 2.73, 3.15, 3.15, 3.15, 3.15, 3.15, 3.15]}, "next_atom_beyond_those_A": 4.46, "Voronoi_volume_A3": 15.6}, "nearest_atom_to_that_site_now_A": 2.52, "Ge_to_that_A": 2.52, "over_the_lowest_form_eV": {"r²SCAN": 0.0}}, {"form": "B", "Ge": {"neighbours_A": {"Mo": [2.73, 2.73, 2.73, 2.73, 2.77, 2.77, 2.77, 2.77, 3.11, 3.11, 3.11, 3.11, 3.16]}, "next_atom_beyond_those_A": 4.41, "Voronoi_volume_A3": 16.2, "from_the_nearest_Mo_site_A": 0.04, "Bader_charge_e": -0.63}, "emptiest_Mo_site_before_it_was_emptied": {"neighbours_A": {"Mo": [2.73, 2.73, 2.73, 2.73, 2.73, 2.73, 2.73, 2.73, 3.15, 3.15, 3.15, 3.15, 3.15, 3.15]}, "next_atom_beyond_those_A": 4.46, "Voronoi_volume_A3": 15.6}, "nearest_atom_to_that_site_now_A": 2.71, "Ge_to_that_A": 3.11, "over_the_lowest_form_eV": {"r²SCAN": 0.33}}], "lowest_form_over_the_lowest_state_of_Ge_here_eV": {"r²SCAN": 2.68, "PBEsol": 2.64, "RPBE": 2.41}, "main_hops": [{"hop": 1, "between_forms": ["A", "A"], "atoms_that_move_A": [["Ge", 2.32]], "Ge_at_the_top": {"neighbours_A": {"Mo": [2.63, 2.63, 2.63, 2.63, 2.64, 2.64]}, "next_atom_beyond_those_A": 3.41, "Voronoi_volume_A3": 19.2, "Bader_charge_e": -0.4}, "top_over_its_two_ends_eV": {"r²SCAN": [0.41, 0.41]}, "top_over_the_lowest_form_eV": {"r²SCAN": 0.41}}, {"hop": 2, "between_forms": ["A", "B"], "atoms_that_move_A": [["Mo", 2.69]], "Mo_at_the_top": {"neighbours_A": {"Mo": [2.65, 2.65, 2.66, 2.69, 2.69], "Ge": [2.67]}, "next_atom_beyond_those_A": 3.28, "Voronoi_volume_A3": 19.2, "Bader_charge_e": 0.17}, "top_over_its_two_ends_eV": {"r²SCAN": [1.52, 1.19]}, "top_over_the_lowest_form_eV": {"r²SCAN": 1.52}}], "lowest_route_in_any_direction": {"hops_in_a_repeat": 5, "repeat_A": 2.74, "highest_hop": 2, "migration_barrier_eV": {"r²SCAN": 1.52, "PBEsol": 1.4, "RPBE": 1.35}}}, {"defect": "Ge as an interstitial, or on a site beside an interstitial Mo atom", "not_calculated": "The learned potential put this defect's forms, and any routes that it found, over 1 eV above another's."}], "at_the_boundary": [{"defect": "Ge on a site", "searched": {"PET-MAD": {"starts": 25, "forms": 10}, "r²SCAN": {"forms": 2}}, "forms": [{"form": "A", "Ge": {"height_A": 1.35, "neighbours_A": {"Mo": [2.46, 2.53, 2.66, 2.66, 2.67, 2.79, 2.86, 2.93, 2.94, 2.95, 3.06]}, "next_atom_beyond_those_A": 4.01, "Voronoi_volume_A3": 15.2, "from_the_nearest_Mo_site_A": 0.13, "Bader_charge_e": -0.75}, "over_the_lowest_form_eV": {"r²SCAN": 0.0}}], "lowest_form_over_the_lowest_state_of_Ge_here_eV": {"r²SCAN": 0.0, "PBEsol": 0.0, "RPBE": 0.0}}, {"defect": "Ge in place of Mo, with one Mo vacancy", "searched": {"PET-MAD": {"starts": 261, "forms": 281, "paths": 597}, "r²SCAN": {"forms": 29, "paths": 11, "further_tops_looked_at": 35}}, "forms": [{"form": "A", "Ge": {"height_A": 1.41, "neighbours_A": {"Mo": [2.45, 2.49, 2.7, 2.71, 2.71, 2.79, 2.83, 2.9, 2.93, 2.94, 2.96]}, "next_atom_beyond_those_A": 4.06, "Voronoi_volume_A3": 15.1, "from_the_nearest_Mo_site_A": 0.29, "Bader_charge_e": -0.73}, "emptiest_Mo_site_before_it_was_emptied": {"height_A": 1.22, "neighbours_A": {"Mo": [2.44, 2.57, 2.66, 2.67, 2.67, 2.74, 2.83, 2.96, 3.05, 3.05, 3.05]}, "next_atom_beyond_those_A": 3.89, "Voronoi_volume_A3": 15.4}, "nearest_atom_to_that_site_now_A": 2.16, "Ge_to_that_A": 4.33, "host_atoms_well_off_their_sites": 3, "over_the_lowest_form_eV": {"r²SCAN": 0.0}}, {"form": "B", "Ge": {"height_A": 1.35, "neighbours_A": {"Mo": [2.45, 2.49, 2.69, 2.69, 2.7, 2.81, 2.83, 2.86, 2.92, 2.93, 3.07]}, "next_atom_beyond_those_A": 3.99, "Voronoi_volume_A3": 15.2, "from_the_nearest_Mo_site_A": 0.14, "Bader_charge_e": -0.74}, "emptiest_Mo_site_before_it_was_emptied": {"height_A": 1.22, "neighbours_A": {"Mo": [2.44, 2.57, 2.66, 2.67, 2.67, 2.74, 2.83, 2.96, 3.05, 3.05, 3.05]}, "next_atom_beyond_those_A": 3.89, "Voronoi_volume_A3": 15.4}, "nearest_atom_to_that_site_now_A": 2.03, "Ge_to_that_A": 4.42, "host_atoms_well_off_their_sites": 1, "over_the_lowest_form_eV": {"r²SCAN": 0.01}}, {"form": "C", "Ge": {"height_A": 1.38, "neighbours_A": {"Mo": [2.47, 2.48, 2.7, 2.71, 2.75, 2.77, 2.83, 2.85, 2.9, 2.96, 3.04]}, "next_atom_beyond_those_A": 3.97, "Voronoi_volume_A3": 15.1, "from_the_nearest_Mo_site_A": 0.33, "Bader_charge_e": -0.74}, "emptiest_Mo_site_before_it_was_emptied": {"height_A": 1.21, "neighbours_A": {"Mo": [2.44, 2.57, 2.66, 2.67, 2.67, 2.73, 2.87, 2.95, 3.05, 3.05, 3.05]}, "next_atom_beyond_those_A": 3.91, "Voronoi_volume_A3": 15.4}, "nearest_atom_to_that_site_now_A": 2.15, "Ge_to_that_A": 4.32, "host_atoms_well_off_their_sites": 3, "over_the_lowest_form_eV": {"r²SCAN": 0.03}}, {"form": "D", "Ge": {"height_A": 1.32, "neighbours_A": {"Mo": [2.65, 2.69, 2.69, 2.74, 2.77, 2.82, 2.88, 2.88]}, "next_atom_beyond_those_A": 3.31, "Voronoi_volume_A3": 18.3, "from_the_nearest_Mo_site_A": 1.22, "Bader_charge_e": -0.56}, "emptiest_Mo_site_before_it_was_emptied": {"height_A": 1.21, "neighbours_A": {"Mo": [2.44, 2.57, 2.66, 2.67, 2.67, 2.73, 2.87, 2.95, 3.05, 3.05, 3.05]}, "next_atom_beyond_those_A": 3.91, "Voronoi_volume_A3": 15.4}, "nearest_atom_to_that_site_now_A": 1.5, "Ge_to_that_A": 1.5, "host_atoms_well_off_their_sites": 2, "over_the_lowest_form_eV": {"r²SCAN": 0.56}}, {"form": "E", "Ge": {"height_A": 1.38, "neighbours_A": {"Mo": [2.63, 2.64, 2.75, 2.75, 2.79, 2.8, 2.85, 2.89]}, "next_atom_beyond_those_A": 3.33, "Voronoi_volume_A3": 18.2, "from_the_nearest_Mo_site_A": 1.1, "Bader_charge_e": -0.56}, "emptiest_Mo_site_before_it_was_emptied": {"height_A": 1.22, "neighbours_A": {"Mo": [2.44, 2.57, 2.66, 2.67, 2.67, 2.74, 2.83, 2.96, 3.05, 3.05, 3.05]}, "next_atom_beyond_those_A": 3.89, "Voronoi_volume_A3": 15.4}, "nearest_atom_to_that_site_now_A": 1.64, "Ge_to_that_A": 1.64, "host_atoms_well_off_their_sites": 1, "over_the_lowest_form_eV": {"r²SCAN": 0.57}}, {"form": "F", "Ge": {"height_A": 1.41, "neighbours_A": {"Mo": [2.67, 2.67, 2.7, 2.7, 2.78, 2.82, 2.88, 2.88]}, "next_atom_beyond_those_A": 3.28, "Voronoi_volume_A3": 18.2, "from_the_nearest_Mo_site_A": 0.98, "Bader_charge_e": -0.56}, "emptiest_Mo_site_before_it_was_emptied": {"height_A": 1.21, "neighbours_A": {"Mo": [2.44, 2.57, 2.66, 2.67, 2.67, 2.73, 2.87, 2.95, 3.05, 3.05, 3.05]}, "next_atom_beyond_those_A": 3.91, "Voronoi_volume_A3": 15.4}, "nearest_atom_to_that_site_now_A": 1.75, "Ge_to_that_A": 1.75, "host_atoms_well_off_their_sites": 2, "over_the_lowest_form_eV": {"r²SCAN": 0.59}}, {"form": "G", "Ge": {"height_A": 0.85, "neighbours_A": {"Mo": [2.69, 2.7, 2.7, 2.78, 2.78, 2.78, 2.78, 2.98, 3.15, 3.16, 3.17, 3.17, 3.37]}, "next_atom_beyond_those_A": 3.84, "Voronoi_volume_A3": 17.2, "from_the_nearest_Mo_site_A": 1.09, "Bader_charge_e": -0.51}, "emptiest_Mo_site_before_it_was_emptied": {"height_A": 1.21, "neighbours_A": {"Mo": [2.44, 2.57, 2.66, 2.67, 2.67, 2.73, 2.87, 2.95, 3.05, 3.05, 3.05]}, "next_atom_beyond_those_A": 3.91, "Voronoi_volume_A3": 15.4}, "nearest_atom_to_that_site_now_A": 2.21, "Ge_to_that_A": 4.89, "host_atoms_well_off_their_sites": 3, "over_the_lowest_form_eV": {"r²SCAN": 0.73}}, {"form": "H", "Ge": {"height_A": 1.92, "neighbours_A": {"Mo": [2.67, 2.67, 2.73, 2.74, 2.74, 2.77, 2.8, 2.93, 3.15, 3.17, 3.17, 3.28, 3.39]}, "next_atom_beyond_those_A": 3.86, "Voronoi_volume_A3": 17.1, "from_the_nearest_Mo_site_A": 0.03, "Bader_charge_e": -0.51}, "emptiest_Mo_site_before_it_was_emptied": {"height_A": 1.22, "neighbours_A": {"Mo": [2.44, 2.57, 2.66, 2.67, 2.67, 2.74, 2.83, 2.96, 3.05, 3.05, 3.05]}, "next_atom_beyond_those_A": 3.89, "Voronoi_volume_A3": 15.4}, "nearest_atom_to_that_site_now_A": 2.0, "Ge_to_that_A": 5.17, "host_atoms_well_off_their_sites": 1, "over_the_lowest_form_eV": {"r²SCAN": 0.93}}], "lowest_form_over_the_lowest_state_of_Ge_here_eV": {"r²SCAN": 0.79, "PBEsol": 0.8, "RPBE": 0.74}, "main_hops": [{"hop": 1, "between_forms": ["G", "F"], "atoms_that_move_A": [["Mo", 2.49], ["Mo", 2.35], ["Ge", 1.24], ["Mo", 0.81]], "Ge_at_the_top": {"height_A": 1.66, "neighbours_A": {"Mo": [2.69, 2.7, 2.82, 2.84, 2.84, 2.86, 2.86, 3.0, 3.01, 3.24, 3.31, 3.34]}, "next_atom_beyond_those_A": 3.39, "Voronoi_volume_A3": 17.8, "Bader_charge_e": -0.48}, "top_over_its_two_ends_eV": {"r²SCAN": [0.92, 1.07]}, "top_over_the_lowest_form_eV": {"r²SCAN": 1.65}}, {"hop": 2, "between_forms": ["D", "G"], "atoms_that_move_A": [["Mo", 2.53], ["Mo", 2.48], ["Ge", 0.95]], "Ge_at_the_top": {"height_A": 1.08, "neighbours_A": {"Mo": [2.67, 2.7, 2.81, 2.83, 2.87, 2.89, 2.95, 2.99, 3.1, 3.18, 3.3, 3.34]}, "next_atom_beyond_those_A": 3.36, "Voronoi_volume_A3": 18.0, "Bader_charge_e": -0.49}, "top_over_its_two_ends_eV": {"r²SCAN": [1.1, 0.93]}, "top_over_the_lowest_form_eV": {"r²SCAN": 1.66}}], "lowest_route_along_[1-10]": {"hops_in_a_repeat": 11, "repeat_A": {"[1-10]": 2.23, "[11-2]": 3.86}, "highest_hop": 2, "migration_barrier_eV": {"r²SCAN": 1.66, "PBEsol": 1.39, "RPBE": 1.33}}, "lowest_route_along_[11-2]": {"hops_in_a_repeat": 11, "repeat_A": {"[1-10]": 2.23, "[11-2]": 3.86}, "highest_hop": 2, "migration_barrier_eV": {"r²SCAN": 1.66, "PBEsol": 1.4, "RPBE": 1.33}}}, {"defect": "Ge as an interstitial, or on a site beside an interstitial Mo atom", "searched": {"PET-MAD": {"starts": 212, "forms": 92, "paths": 932}, "r²SCAN": {"forms": 10, "paths": 8, "further_tops_looked_at": 30}}, "forms": [{"form": "A", "Ge": {"height_A": 2.71, "neighbours_A": {"Mo": [2.35, 2.35, 2.66, 2.66, 2.66, 2.8, 2.8, 2.83, 2.85, 2.91, 2.92]}, "next_atom_beyond_those_A": 3.86, "Voronoi_volume_A3": 13.9, "from_the_nearest_Mo_site_A": 0.8, "Bader_charge_e": -0.66}, "Mo_atom_farthest_off_a_site": {"height_A": 0.36, "neighbours_A": {"Ge": [2.35], "Mo": [2.5, 2.66, 2.67, 2.69, 2.77, 2.79, 2.81, 3.0, 3.01, 3.01]}, "next_atom_beyond_those_A": 3.47, "Voronoi_volume_A3": 14.6, "from_the_nearest_Mo_site_A": 1.57}, "Ge_to_that_A": 2.35, "host_atoms_well_off_their_sites": 4, "over_the_lowest_form_eV": {"r²SCAN": 0.0}}, {"form": "B", "Ge": {"height_A": 0.01, "neighbours_A": {"Mo": [2.35, 2.35, 2.66, 2.66, 2.66, 2.8, 2.8, 2.83, 2.85, 2.91, 2.92]}, "next_atom_beyond_those_A": 3.87, "Voronoi_volume_A3": 13.9, "from_the_nearest_Mo_site_A": 1.92, "Bader_charge_e": -0.64}, "over_the_lowest_form_eV": {"r²SCAN": 0.14}}, {"form": "C", "Ge": {"height_A": 2.7, "neighbours_A": {"Mo": [2.64, 2.66, 2.67, 2.9, 2.91, 2.92, 2.93, 3.05, 3.07, 3.07, 3.12, 3.23, 3.27]}, "next_atom_beyond_those_A": 3.7, "Voronoi_volume_A3": 17.7, "from_the_nearest_Mo_site_A": 0.37, "Bader_charge_e": -0.53}, "Mo_atom_farthest_off_a_site": {"height_A": 0.39, "neighbours_A": {"Mo": [2.33, 2.51, 2.65, 2.67, 2.71, 2.73, 2.81, 2.89, 2.99, 3.02]}, "next_atom_beyond_those_A": 3.05, "Voronoi_volume_A3": 14.7, "from_the_nearest_Mo_site_A": 1.55}, "Ge_to_that_A": 3.7, "host_atoms_well_off_their_sites": 5, "over_the_lowest_form_eV": {"r²SCAN": 0.85}}, {"form": "D", "Ge": {"height_A": 2.76, "neighbours_A": {"Mo": [2.64, 2.64, 2.68, 2.85, 2.94, 2.94, 2.97, 3.03, 3.11, 3.13, 3.13, 3.17, 3.22]}, "next_atom_beyond_those_A": 3.6, "Voronoi_volume_A3": 17.7, "from_the_nearest_Mo_site_A": 0.19, "Bader_charge_e": -0.53}, "Mo_atom_farthest_off_a_site": {"height_A": 0.37, "neighbours_A": {"Mo": [2.32, 2.5, 2.65, 2.66, 2.69, 2.71, 2.87, 2.9, 2.98, 3.02, 3.04]}, "next_atom_beyond_those_A": 3.37, "Voronoi_volume_A3": 14.6, "from_the_nearest_Mo_site_A": 1.57}, "Ge_to_that_A": 3.83, "host_atoms_well_off_their_sites": 4, "over_the_lowest_form_eV": {"r²SCAN": 0.89}}], "lowest_form_over_the_lowest_state_of_Ge_here_eV": {"r²SCAN": 0.4, "PBEsol": 0.42, "RPBE": 0.4}, "main_hops": [{"hop": 1, "between_forms": ["A", "C"], "atoms_that_move_A": [["Ge", 2.41], ["Mo", 2.32]], "Ge_at_the_top": {"height_A": 2.66, "neighbours_A": {"Mo": [2.46, 2.54, 2.59, 2.63, 2.66, 2.71, 2.71, 2.92, 3.08]}, "next_atom_beyond_those_A": 3.57, "Voronoi_volume_A3": 16.5, "Bader_charge_e": -0.56}, "top_over_its_two_ends_eV": {"r²SCAN": [1.42, 0.57]}, "top_over_the_lowest_form_eV": {"r²SCAN": 1.42}}, {"hop": 2, "between_forms": ["A", "C"], "atoms_that_move_A": [["Ge", 2.47], ["Mo", 2.33]], "Ge_at_the_top": {"height_A": 2.75, "neighbours_A": {"Mo": [2.46, 2.54, 2.59, 2.63, 2.66, 2.7, 2.72, 2.94, 3.07]}, "next_atom_beyond_those_A": 3.57, "Voronoi_volume_A3": 16.5, "Bader_charge_e": -0.56}, "top_over_its_two_ends_eV": {"r²SCAN": [1.43, 0.58]}, "top_over_the_lowest_form_eV": {"r²SCAN": 1.43}}], "lowest_route_along_[1-10]": {"hops_in_a_repeat": 2, "repeat_A": {"[1-10]": 2.23, "[11-2]": 3.86}, "highest_hop": 2, "migration_barrier_eV": {"r²SCAN": 1.43, "PBEsol": 1.43, "RPBE": 1.29}}, "lowest_route_along_[11-2]": {"hops_in_a_repeat": 2, "repeat_A": {"[1-10]": 2.23, "[11-2]": 3.86}, "highest_hop": 2, "migration_barrier_eV": {"r²SCAN": 1.43, "PBEsol": 1.43, "RPBE": 1.29}}}], "result": {"in the perfect crystal": {"carried_in_r²SCAN_by": "Ge in place of Mo, with one Mo vacancy", "activation_energy_eV": {"r²SCAN": 4.2, "PBEsol": 4.04, "RPBE": 3.76}}, "along [1-10]": {"carried_in_r²SCAN_by": "Ge as an interstitial, or on a site beside an interstitial Mo atom", "activation_energy_eV": {"r²SCAN": 1.84, "PBEsol": 1.85, "RPBE": 1.68}}, "along [11-2]": {"carried_in_r²SCAN_by": "Ge as an interstitial, or on a site beside an interstitial Mo atom", "activation_energy_eV": {"r²SCAN": 1.84, "PBEsol": 1.85, "RPBE": 1.68}}, "segregation_energy_eV_negative_if_bound": {"r²SCAN": -0.9, "PBEsol": -0.74, "RPBE": -0.76}, "easiest_top_over_the_lowest_state_in_the_perfect_crystal_eV": {"r²SCAN": 0.93, "PBEsol": 1.11, "RPBE": 0.92}, "easiest_direction_less_the_perfect_crystal_eV": {"r²SCAN": -2.37, "PBEsol": -2.18, "RPBE": -2.07}, "agreement": "The methods agree on the sign. In r²SCAN, PBEsol and RPBE the activation energy is lower along the boundary. They span 0.30 eV, or 13% of the largest.", "with_the_segregation_energy_counted": {"about": "That difference plus the segregation energy is the change in the activation energy of the flux of Ge, while it's dilute and in equilibrium with the perfect crystal. A strongly bound one soon fills its sites, and then gains less.", "easiest_direction_less_the_perfect_crystal_eV": {"r²SCAN": -3.27, "PBEsol": -2.92, "RPBE": -2.84}, "agreement": "The methods agree on the sign. In r²SCAN, PBEsol and RPBE that flux has a lower activation energy along the boundary. They span 0.43 eV, or 13% of the largest."}, "log10_rates": {"about": "The common logarithm of (kT/h) exp(−E/kT), per second, with that activation energy as E. The prefactor is assumed, and entropies and correlation are left out, so it may be off by a few powers of ten.", "at_100_C": {"easiest direction": {"r²SCAN": -12.0, "PBEsol": -12.1, "RPBE": -9.8, "spread": 2.3}, "perfect crystal": {"r²SCAN": -43.8, "PBEsol": -41.7, "RPBE": -37.9, "spread": 5.9}}, "at_400_C": {"easiest direction": {"r²SCAN": -0.6, "PBEsol": -0.7, "RPBE": 0.6, "spread": 1.3}, "perfect crystal": {"r²SCAN": -18.3, "PBEsol": -17.1, "RPBE": -15.0, "spread": 3.3}}}}, "structures": {"of": "Ge as an interstitial, or on a site beside an interstitial Mo atom, at the boundary, relaxed in r²SCAN", "cell_A": [[8.9117, 0.0, 0.0], [4.4559, 7.7178, 0.0], [0.0, 0.0, 27.8113]], "boundary_at_z_A": 13.91, "symbols": "Mo Mo Mo Mo Mo Mo Mo Mo Mo Mo Mo Mo Mo Mo Mo Mo Mo Mo Mo Mo Mo Mo Mo Mo Mo Mo Mo Mo Mo Mo Mo Mo Mo Mo Mo Mo Mo Mo Mo Mo Mo Mo Mo Mo Mo Mo Mo Mo Mo Mo Mo Mo Mo Mo Mo Mo Mo Mo Mo Mo Mo Mo Mo Mo Mo Mo Mo Mo Mo Mo Mo Mo Mo Mo Mo Mo Mo Mo Mo Mo Mo Mo Mo Mo Mo Mo Mo Mo Mo Mo Mo Mo Mo Mo Mo Mo Mo Mo Mo Mo Mo Mo Mo Mo Mo Mo Mo Mo Mo Mo Mo Mo Mo Mo Mo Mo Mo Mo Mo Mo Ge", "lowest_form_A": [[3.34, 1.93, 0.01], [1.06, 0.78, 1.22], [5.52, 3.34, 1.92], [5.62, 3.09, 25.91], [1.17, 0.51, 26.6], [5.57, 5.79, 0.01], [3.29, 4.64, 1.22], [7.74, 7.2, 1.92], [7.85, 6.95, 25.91], [3.4, 4.37, 26.6], [7.8, 1.93, 0.01], [5.51, 0.78, 1.22], [9.97, 3.34, 1.92], [10.08, 3.09, 25.91], [5.63, 0.51, 26.6], [10.03, 5.79, 0.01], [7.74, 4.64, 1.22], [12.2, 7.2, 1.92], [12.31, 6.95, 25.91], [7.85, 4.37, 26.6], [3.29, 2.06, 2.84], [1.06, 0.76, 3.77], [5.52, 3.34, 4.64], [3.29, 2.05, 5.55], [1.07, 0.75, 6.46], [5.52, 3.33, 7.36], [3.3, 2.04, 8.26], [1.07, 0.74, 9.16], [5.53, 3.32, 10.06], [3.3, 2.03, 10.96], [1.08, 0.72, 11.89], [5.54, 3.33, 12.76], [3.31, 4.57, 14.65], [5.54, 3.27, 15.39], [1.08, 0.71, 14.64], [3.28, 2.03, 13.67], [5.61, 3.12, 17.88], [1.16, 0.56, 18.58], [3.36, 1.85, 19.55], [5.62, 3.14, 20.48], [1.16, 0.53, 21.34], [3.39, 1.82, 22.27], [5.62, 3.11, 23.18], [1.17, 0.53, 24.05], [3.4, 1.8, 24.99], [5.52, 5.92, 2.84], [3.29, 4.62, 3.77], [7.75, 7.2, 4.64], [5.52, 5.9, 5.55], [3.3, 4.61, 6.46], [7.75, 7.18, 7.36], [5.53, 5.89, 8.26], [3.3, 4.6, 9.16], [7.75, 7.17, 10.06], [5.53, 5.88, 10.97], [3.31, 4.6, 11.89], [7.74, 7.14, 12.76], [5.54, 5.86, 13.75], [7.78, 7.14, 15.37], [3.27, 1.97, 16.59], [5.58, 5.78, 16.61], [7.85, 7.0, 17.86], [3.38, 4.41, 18.58], [5.62, 5.7, 19.48], [7.82, 6.96, 20.47], [3.4, 4.4, 21.34], [5.62, 5.67, 22.26], [7.84, 6.95, 23.18], [3.39, 4.39, 24.05], [5.63, 5.66, 24.99], [7.74, 2.06, 2.84], [5.52, 0.76, 3.77], [9.98, 3.34, 4.65], [7.75, 2.05, 5.55], [5.52, 0.75, 6.46], [9.98, 3.32, 7.36], [7.76, 2.04, 8.26], [5.53, 0.74, 9.14], [9.98, 3.31, 10.07], [7.76, 2.03, 10.96], [5.53, 0.73, 11.77], [9.99, 3.3, 12.78], [7.79, 2.03, 13.67], [10.0, 3.27, 15.38], [5.53, 0.74, 14.27], [7.87, 1.96, 16.62], [10.06, 3.14, 17.85], [5.62, 0.54, 18.96], [7.88, 1.84, 19.56], [10.07, 3.12, 20.45], [5.62, 0.53, 21.46], [7.86, 1.82, 22.27], [10.08, 3.1, 23.16], [5.62, 0.53, 24.07], [7.86, 1.8, 24.99], [9.97, 5.92, 2.84], [7.75, 4.62, 3.77], [12.2, 7.2, 4.64], [9.98, 5.9, 5.55], [7.75, 4.61, 6.46], [12.21, 7.18, 7.36], [9.98, 5.89, 8.26], [7.76, 4.6, 9.16], [12.22, 7.17, 10.06], [9.99, 5.88, 10.97], [7.76, 4.59, 11.9], [12.24, 7.15, 12.76], [9.99, 5.84, 13.68], [12.22, 7.14, 15.35], [7.77, 4.57, 14.66], [10.04, 5.69, 16.64], [12.28, 6.99, 17.84], [7.84, 4.42, 18.59], [10.07, 5.66, 19.56], [12.33, 6.96, 20.47], [7.84, 4.4, 21.34], [10.08, 5.66, 22.27], [12.32, 6.95, 23.17], [7.85, 4.39, 24.05], [10.08, 5.65, 24.99], [5.57, 0.63, 16.61]], "top_of_the_easiest_route_A": [[3.34, 1.93, 0.01], [1.06, 0.78, 1.22], [5.52, 3.34, 1.92], [5.62, 3.09, 25.91], [1.17, 0.51, 26.6], [5.57, 5.79, 0.01], [3.29, 4.64, 1.22], [7.74, 7.2, 1.92], [7.85, 6.95, 25.91], [3.4, 4.37, 26.6], [7.8, 1.93, 0.01], [5.51, 0.78, 1.22], [9.97, 3.34, 1.92], [10.08, 3.09, 25.91], [5.63, 0.51, 26.6], [10.03, 5.79, 0.01], [7.74, 4.64, 1.22], [12.2, 7.2, 1.92], [12.31, 6.95, 25.91], [7.85, 4.37, 26.6], [3.29, 2.06, 2.84], [1.06, 0.76, 3.77], [5.52, 3.33, 4.65], [3.29, 2.04, 5.55], [1.07, 0.75, 6.46], [5.52, 3.32, 7.36], [3.3, 2.02, 8.26], [1.07, 0.74, 9.16], [5.53, 3.3, 10.07], [3.3, 2.01, 10.99], [1.08, 0.72, 11.82], [5.53, 3.29, 12.77], [3.31, 4.59, 14.65], [5.58, 3.34, 15.36], [1.01, 0.68, 14.38], [3.3, 2.02, 13.8], [5.7, 3.22, 17.89], [1.09, 0.52, 18.84], [3.38, 1.86, 19.43], [5.61, 3.13, 20.46], [1.17, 0.54, 21.41], [3.4, 1.82, 22.25], [5.62, 3.1, 23.17], [1.17, 0.53, 24.06], [3.4, 1.8, 24.98], [5.52, 5.92, 2.84], [3.29, 4.62, 3.77], [7.75, 7.19, 4.65], [5.52, 5.9, 5.55], [3.3, 4.61, 6.46], [7.75, 7.18, 7.36], [5.52, 5.88, 8.26], [3.3, 4.59, 9.16], [7.76, 7.16, 10.06], [5.53, 5.86, 10.96], [3.3, 4.56, 11.9], [7.76, 7.14, 12.75], [5.54, 5.83, 13.68], [7.81, 7.06, 15.32], [1.84, 1.2, 16.62], [5.56, 5.86, 16.61], [7.87, 6.96, 17.89], [3.39, 4.45, 18.56], [5.62, 5.67, 19.55], [7.85, 6.98, 20.48], [3.39, 4.38, 21.33], [5.62, 5.67, 22.28], [7.86, 6.96, 23.17], [3.4, 4.39, 24.05], [5.62, 5.66, 24.99], [7.74, 2.06, 2.84], [5.52, 0.76, 3.77], [9.97, 3.33, 4.65], [7.75, 2.04, 5.55], [5.52, 0.75, 6.46], [9.98, 3.32, 7.36], [7.75, 2.02, 8.26], [5.52, 0.74, 9.16], [9.98, 3.31, 10.06], [7.75, 2.01, 10.96], [5.52, 0.73, 11.88], [9.99, 3.3, 12.76], [7.75, 2.03, 13.67], [9.93, 3.39, 15.36], [5.61, 0.69, 14.54], [7.84, 1.88, 16.63], [9.97, 3.27, 17.9], [5.69, 0.55, 18.7], [7.84, 1.87, 19.57], [10.07, 3.13, 20.47], [5.61, 0.55, 21.35], [7.84, 1.82, 22.28], [10.08, 3.11, 23.18], [5.62, 0.53, 24.06], [7.85, 1.8, 24.99], [9.97, 5.92, 2.84], [7.75, 4.62, 3.77], [12.2, 7.19, 4.65], [9.98, 5.9, 5.55], [7.75, 4.61, 6.46], [12.21, 7.17, 7.36], [9.98, 5.88, 8.26], [7.76, 4.59, 9.16], [12.2, 7.15, 10.07], [9.98, 5.87, 10.96], [7.76, 4.58, 11.89], [12.2, 7.12, 12.74], [10.02, 5.87, 13.68], [12.26, 7.15, 15.37], [7.76, 4.57, 14.64], [10.08, 5.85, 16.61], [12.32, 7.02, 17.86], [7.84, 4.46, 18.61], [10.11, 5.71, 19.54], [12.29, 6.94, 20.48], [7.85, 4.41, 21.35], [10.08, 5.67, 22.28], [12.3, 6.95, 23.17], [7.85, 4.39, 24.06], [10.08, 5.66, 24.99], [4.28, 1.5, 16.66]]}, "run_times": ["search for forms and paths on the learned potential PET-MAD, 34 runs (119 to 129 atoms): 2 to 3,217 s each on 8 vCPUs (AMD EPYC, Intel Xeon).", "search for forms and paths on the learned potential PET-MAD, 2 runs (119 to 121 atoms): 1,996 to 5,120 s each on 16 vCPUs (AMD EPYC).", "force constants on the learned potential PET-MAD, from which DFT's optimiser starts, 24 runs (119 to 121 atoms): 26 to 234 s each on 8 vCPUs (AMD EPYC, Intel Xeon).", "r²SCAN relaxations of forms, paths and saddles in the DFT code, 31 runs (119 to 121 atoms): 10 to 246 s each on one H100.", "r²SCAN single point, with a search for lower electronic states, in the DFT code, 26 runs (119 to 128 atoms): 33 to 58 s each on one H100.", "PBEsol stresses of the perfect crystal, for its lattice, in the DFT code (1 atoms): 5 s on 16 vCPUs (AMD EPYC).", "PBEsol single point, with a search for lower electronic states, in the DFT code, 15 runs (119 to 128 atoms): 19 to 31 s each on one H100.", "RPBE stresses of the perfect crystal, for its lattice, in the DFT code (1 atoms): 4 s on 16 vCPUs (AMD EPYC).", "RPBE single point, with a search for lower electronic states, in the DFT code, 15 runs (119 to 128 atoms): 16 to 28 s each on one H100.", "r²SCAN single point, with a search for lower electronic states, in the DFT code, 2 runs (120 to 128 atoms): 265 to 537 s each on 16 vCPUs (AMD EPYC).", "PBEsol single point, with a search for lower electronic states, in the DFT code, 2 runs (120 to 128 atoms): 143 to 201 s each on 16 vCPUs (AMD EPYC).", "RPBE single point, with a search for lower electronic states, in the DFT code, 2 runs (120 to 128 atoms): 108 to 193 s each on 16 vCPUs (AMD EPYC).", "r²SCAN relaxations of forms, paths and saddles in the DFT code, 5 runs (127 to 128 atoms): 414 to 1,269 s each on 8 vCPUs (AMD EPYC 9755)."]}